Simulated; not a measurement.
{"formula": "ScIrPtZn", "space_group": "F-43m", "property": "Bader charges", "method": {"name": "r²SCAN, with Bader's analysis of the density", "program": "our DFT code", "known_error": "In our tests on over 100 crystals, our DFT code's and VASP's mean charges of an element differed by 0.01 e in the median, and by about 0.3 e at most, in perchlorates, where our DFT code's match a calculation with all the electrons."}, "notes": ["A Bader charge is not an oxidation state: in a salt it's usually smaller, and in an alloy it also counts how the atoms share the space.", "Our own script averages the atoms' charges, and gives any maximum of the density on a bond between two like atoms of a non-metal or metalloid to those atoms.", "Electrons between the atoms, as in an electride, count as an atom's unless the density has a maximum there.", "The values leave out spin–orbit coupling."], "caution": "The crystal's structure or ground state is in some doubt; see the notes after the results.", "structure": {"cell": {"a": 6.254}, "sites": [["Sc", "4a", 0, 0, 0], ["Ir", "4c", 0.25, 0.25, 0.25], ["Pt", "4d", 0.75, 0.75, 0.75], ["Zn", "4b", 0.5, 0.5, 0.5]], "relaxed_in": "r²SCAN", "starting_structure": "a calculated one from the Alexandria database"}, "values": {"mean_charges_e": {"Sc": 1.65, "Ir": -1.08, "Pt": -1.08, "Zn": 0.51}, "mean_basin_volumes_Å3": {"Sc": 9.0, "Ir": 20.7, "Pt": 20.5, "Zn": 11.0}}, "ground_state": {"method": "r²SCAN", "program": "our DFT code", "energy_above_hull_meV_per_atom": 53, "magnetic_order": "none"}, "notes_on_the_results": {"notes": ["The remaining notes are on the crystal's structure and ground state.", "The crystal lies 53 meV per atom above another structure of this formula, one from Alexandria in space group Pmmm."]}, "run_times": {"this_property": ["Our DFT code, r²SCAN single point with Bader charges (4 atoms, 15×15×15 k-mesh): 19 s on 4 vCPUs (Intel Xeon)."]}}